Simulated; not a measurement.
{"formula": "Al4C2SeS", "space_group": "I-4", "property": "Seebeck coefficient against doping and temperature", "of": {"carriers": "holes"}, "method": {"name": "Boltzmann equation at a constant relaxation time, on r²SCAN's bands with spin–orbit coupling", "program": "The DFT code and BoltzTraP2 26.3.1"}, "notes": ["BoltzTraP2 interpolated the bands from 307 k-points that symmetry leaves distinct, and misses further points near the edges by about 1 meV.", "Each mass is that of one parabolic band with as many holes and the same conductivity or Seebeck coefficient.", "The values without an axis are for grains of all orientations side by side.", "While one sign of carrier conducts, the coefficient depends on how the relaxation time changes with energy, and not on its length. The second set of values has scattering in proportion to the density of states, which in doped crystals missed measurements by more, nearly always falling short, and sometimes had the wrong sign.", "Doping only moves the Fermi level in the static crystal's bands, which is crude at 10²¹ per cm³. Phonon drag and polarons are left out, and whether the crystal can be so doped or so heated isn't calculated.", "The remaining notes are on the crystal's structure and ground state.", "The gap in r²SCAN is typically 20 to 30% too narrow, by our tests."], "caution": "Some of these results are doubtful; see the notes after them.", "structure": {"cell": {"a": 5.099, "c": 9.741}, "sites": [["Al", "8g", 0.1685, 0.2448, 0.1273], ["C", "2a", 0, 0, 0], ["C", "2c", 0, 0.5, 0.25], ["Se", "2b", 0, 0, 0.5], ["S", "2d", 0, 0.5, 0.75]], "relaxed_in": "r²SCAN", "starting_structure": "a calculated one from the Open Quantum Materials Database"}, "values": {"net_doping_per_cm3": [1e+18, 1e+19, 1e+20, 1e+21], "seebeck_coefficient_microvolt_per_K": {"300 K": [592, 397, 220, 95], "600 K": [723, 525, 331, 160], "900 K": [784, 586, 390, 203]}, "seebeck_coefficient_with_scattering_by_density_of_states_microvolt_per_K": {"300 K": [453, 264, 120, 53], "600 K": [610, 413, 230, 100], "900 K": [693, 495, 302, 140]}, "seebeck_coefficient_by_axis_microvolt_per_K": {"a": {"300 K": [591, 396, 219, 91], "600 K": [719, 521, 327, 156], "900 K": [780, 582, 385, 199]}, "c": {"300 K": [594, 398, 223, 103], "600 K": [733, 535, 342, 170], "900 K": [795, 597, 400, 212]}}, "conductivity_over_relaxation_time_1e18_per_ohm_m_s": {"300 K": [0.03, 0.3, 2.9, 28], "600 K": [0.028, 0.28, 2.8, 27], "900 K": [0.027, 0.27, 2.7, 26]}, "conductivity_over_relaxation_time_by_axis_1e18_per_ohm_m_s": {"a": {"300 K": [0.033, 0.33, 3.2, 30], "600 K": [0.03, 0.3, 3.0, 29], "900 K": [0.028, 0.28, 2.8, 27]}, "c": {"300 K": [0.024, 0.24, 2.4, 24], "600 K": [0.024, 0.24, 2.4, 25], "900 K": [0.024, 0.24, 2.4, 24]}}, "fermi_level_below_the_valence_band_top_eV": {"300 K": [-0.09, -0.03, 0.04, 0.15], "600 K": [-0.27, -0.15, -0.03, 0.13], "900 K": [-0.47, -0.29, -0.11, 0.09]}, "conductivity_mass_in_electron_masses": {"300 K": [0.94, 0.94, 0.96, 1.0], "600 K": [1.0, 1.0, 1.0, 1.0], "900 K": [1.0, 1.0, 1.1, 1.1]}, "seebeck_mass_in_electron_masses": {"300 K": [2.1, 2.2, 2.5, 3.4], "600 K": [3.0, 3.0, 3.0, 3.4], "900 K": [3.2, 3.2, 3.2, 3.3]}, "highest_power_factor_over_relaxation_time_1e10_W_per_m_K2_s": {"300 K": 25, "600 K": 70, "900 K": 110}, "doping_at_that_power_factor_per_cm3": {"300 K": 1e+21, "600 K": 1e+21, "900 K": 1e+21}, "seebeck_coefficient_at_that_power_factor_microvolt_per_K": {"300 K": 95, "600 K": 160, "900 K": 203}, "with_a_coefficient_of_at_least_100_microvolt_per_K": {"highest_power_factor_over_relaxation_time_1e10_W_per_m_K2_s": {"300 K": 25}, "doping_at_that_power_factor_per_cm3": {"300 K": 9e+20}, "seebeck_coefficient_at_that_power_factor_microvolt_per_K": {"300 K": 100}}, "gap_of_these_bands_eV": 1.84}, "ground_state": {"method": "r²SCAN", "program": "dft", "energy_above_hull_meV_per_atom": 8, "magnetic_order": "none"}, "notes_on_the_results": {"notes": ["The bands have a gap of 1.84 eV, against a gap of 1.87 eV without spin–orbit coupling.", "Within 0.3 eV of their top, the valence bands have maxima at Γ (one valley), at Γ (one valley, 0.05 eV lower) and at Γ (one valley, 0.22 eV lower).", "The highest power factor is sought among the dopings of 10¹⁷ to 10²¹ per cm³ that give the coefficient the carriers' own sign, and leave the Fermi level within 0.5 eV of the gap. At 300, 600 and 900 K it is still rising at one of those limits. At 300 K its coefficient is under 100 μV/K in size, so the carriers' own conduction of heat would leave a poor thermoelectric."], "on_the_method": {"known_error": "In our only tests with gaps over 1 eV in r²SCAN, on three oxides and TiCoSb, whose gaps reach 2.2 eV, it fell short of all 14 measured coefficients, typically by a third."}}, "run_times": {"this_property": ["r²SCAN+SOC single point with band energies, 3 runs (8 atoms, 75 k-points): from 10 s (bands at 48 k-points) to 18 s (bands at 129 k-points) on 16 vCPUs (AMD EPYC), summing to 46 s.", "BoltzTraP2, band interpolation and Boltzmann transport (8 atoms, 14 bands, 307 irreducible k-points): 8 s on 4 vCPUs (AMD EPYC).", "BoltzTraP2, band interpolation and search for valleys (8 atoms, 14 bands, 307 irreducible k-points): 4 s on 4 vCPUs (AMD EPYC).", "Together these used 13 vCPU-minutes."]}}